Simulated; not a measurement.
{"material": "amorphous SiO₂/largely crystalline HfO₂ with an oxide layer of 50% Eu and 50% Nb", "family": "dipole layers between amorphous silica and largely crystalline hafnia", "design": {"dopant": "Eu", "codopant": "Nb", "share": 50}, "added_cations_1e14_per_cm2": {"Eu": 3.63, "Nb": 3.63}, "method": "Learned potentials made this structure. NEP89 quenched the two films, and PET-MAD relaxed them, and then, with every mass set to 25 u, melted the middle of the stack at 5000 K, held it at 3200 K for 4.5 ps, cooled it to 1400 K in 9 ps and then to 100 K, and relaxed it. r²SCAN in VASP at 420 eV (PAW, Γ point, dipole correction) then relaxed it for up to 12 steps, towards 0.12 eV/Å. Atoms tagged 0 stayed where the potentials put them, and those tagged 2 moved as one body. A threshold shift is the vacuum step of a blank, which is the same stack with a layer of HfO₂, less this stack's. The learned potential is poor for open 4f shells, so it melted Y in place of Eu, and only the DFT relaxation tells the two apart. There Eu is trivalent, with its 4f electrons held in the core, so their levels are left out of the gap. Our DFT code has no PAW file of Eu, Gd or Yb with 4f in the core, so VASP calculated these cells. The undoped ones are our DFT code's.", "check_against_measurements": "This method missed its check: for six elements, differences between mean shifts were 0.32 V off, where 0.25 was allowed and predicting no change gives 0.44. That supports a large change's direction, and not its size. The other quantities are unchecked. No measured shift was compared for Eu. No measured shift was compared for Nb.", "limits": "There is no silicon channel, gate metal or fixed charge, and the layer was put at the interface by hand. The potentials have no explicit long-range electrostatics. PET-MAD's energies favour large dipoles more than r²SCAN's do, so it probably exaggerates differences between layers. The slab's free faces can set its gap. The melt's height is fixed by an assumed volume for each oxide, which the added thickness mostly repeats.", "note": "This is one small glass. Its step scatters from glass to glass by 0.6 to 1.2 V, depending on the layer, so only the mean of many is a prediction. A state's shares are of its weight inside VASP's PAW spheres, and another division would give other shares.", "zero_of_the_shifts": "The blank only adds HfO₂ to HfO₂, which should shift nothing, yet its vacuum step lies 0.26 ± 0.05 V from that of the stack with no layer, for an unknown cause. So the zero of these shifts is unsure by about that much, and those from the blank were mostly more negative than the measured ones. This layer's mean shift is negative from the blank and positive from the stack with no layer, so the calculation doesn't show which way it moves a threshold.", "threshold_shift_of_all_cells_V": {"mean": -0.213, "standard_error": 0.067, "cells": 127, "mean_from_the_stack_with_no_layer": 0.052}, "r2SCAN": {"vacuum_step_hafnia_less_silica_eV": -2.219, "slab_gap_eV": 2.561, "highest_filled_state_shares": {"Si": 0.01, "O": 0.97, "Hf": 0.0, "Eu": 0.02, "Nb": 0.0}, "lowest_empty_state_shares": {"Si": 0.0, "O": 0.12, "Hf": 0.02, "Eu": 0.01, "Nb": 0.84}, "threshold_shift_V": 0.592, "largest_force_left_eV_per_angstrom": 0.212, "dopants": {"Eu": {"effective_coordination_number": 4.73, "oxygen_bond_angstrom": 2.278, "share_of_its_oxygens_on_Si": 0.56, "share_of_its_oxygens_on_Hf": 0.22}, "Nb": {"effective_coordination_number": 4.78, "oxygen_bond_angstrom": 1.969, "share_of_its_oxygens_on_Si": 0.28, "share_of_its_oxygens_on_Hf": 0.44}}, "Si_O_Si_bridges": 41, "oxygens_on_one_Si": 14, "O_O_bonds": 0}, "structure_from_the_learned_potentials": {"cell_angstrom": [10.5, 10.5, 29.0], "elements": "Si Si O O Si O O Si O Si Si Si O O O O Si Si O O O O Si O O O O O Si O Si O O O O O Si O Si O Si O O O O O O O O O Si O Si Si Si Si O Si O O O O O Si Si O O O O O O Si O O O O O O Hf O O O O O Hf O O Hf O Hf O O Hf O O O Hf Hf O Hf Hf O O Hf O O O O Hf Hf O Hf Hf Hf O O O O Hf O O O O O O O Hf O Hf Hf O O Hf O O O O Hf Hf Hf O Hf O O O Eu Nb O O O Nb O O Eu Eu O Nb O O Eu O O O O O Nb O O", "tags": "100111101110010111010010101001011010100111000111111010001110000100111010112212212112222221111121121222211212222121211112221111112122212121211122111111111111111111111111", "positions_angstrom": [[7.208, 6.364, 12.536], [10.06, 7.42, 6.123], [2.42, 7.739, 7.261], [3.477, 8.181, 9.666], [10.202, 1.778, 13.037], [0.71, 3.385, 9.351], [6.586, 3.462, 10.33], [6.4, 3.985, 6.669], [6.86, 0.492, 10.873], [2.331, 1.4, 11.88], [10.195, 10.476, 16.393], [7.18, 6.887, 5.816], [9.618, 8.591, 7.175], [4.8, 3.848, 12.418], [2.889, 2.609, 8.185], [1.51, 8.091, 11.585], [0.781, 3.56, 10.958], [7.835, 3.59, 9.314], [6.654, 5.325, 5.727], [0.55, 5.129, 11.272], [2.307, 5.9, 5.466], [6.117, 7.909, 5.086], [5.387, 4.318, 10.998], [0.992, 3.598, 6.659], [4.272, 4.378, 9.786], [8.722, 7.001, 5.257], [9.899, 7.187, 10.158], [6.251, 1.048, 8.233], [8.091, 9.01, 7.539], [6.739, 5.723, 14.045], [3.432, 8.661, 8.111], [2.273, 0.714, 10.413], [0.493, 9.523, 9.637], [0.709, 1.144, 8.107], [8.367, 2.044, 9.213], [4.889, 4.062, 7.239], [9.607, 5.748, 10.84], [2.571, 5.163, 7.94], [4.986, 8.916, 5.711], [3.527, 6.484, 11.736], [1.555, 0.118, 9.07], [9.718, 8.917, 12.127], [0.806, 8.001, 5.219], [0.138, 6.085, 6.884], [6.625, 2.439, 6.088], [3.475, 9.837, 14.829], [8.876, 0.997, 13.315], [8.755, 5.935, 12.222], [10.094, 2.743, 11.719], [8.863, 4.707, 9.878], [3.123, 7.914, 11.237], [2.778, 10.134, 8.104], [0.1, 8.502, 10.835], [1.266, 2.675, 7.994], [3.678, 4.028, 8.305], [6.469, 0.862, 6.608], [6.159, 5.745, 11.45], [4.154, 10.116, 13.338], [3.668, 4.633, 15.49], [7.447, 4.266, 7.868], [7.717, 10.283, 6.552], [4.834, 8.659, 7.317], [3.55, 8.438, 5.024], [7.37, 0.713, 9.394], [1.484, 5.181, 6.714], [7.299, 7.582, 7.302], [2.168, 3.0, 11.61], [8.023, 9.726, 8.994], [9.047, 1.187, 16.364], [5.354, 0.035, 5.683], [2.442, 2.655, 18.431], [2.321, 7.546, 5.646], [10.146, 9.474, 15.18], [7.727, 4.478, 20.256], [3.582, 4.407, 23.925], [6.027, 7.901, 23.972], [1.068, 4.37, 16.539], [6.347, 6.15, 22.16], [7.464, 0.902, 22.44], [2.461, 7.794, 20.21], [3.626, 6.146, 21.964], [1.808, 6.167, 14.212], [2.545, 0.916, 20.337], [8.881, 9.649, 21.963], [7.465, 4.401, 22.446], [8.835, 7.902, 23.921], [3.581, 0.902, 23.915], [2.216, 7.899, 22.442], [6.022, 0.897, 23.965], [1.166, 4.402, 18.739], [7.741, 0.919, 20.312], [5.692, 9.942, 13.91], [3.778, 9.599, 19.833], [7.832, 6.142, 18.132], [8.829, 0.904, 23.917], [5.763, 0.9, 16.421], [1.199, 7.858, 18.468], [10.129, 6.149, 23.549], [10.245, 0.875, 19.938], [2.216, 4.401, 22.446], [4.88, 9.647, 23.544], [6.346, 2.652, 22.158], [1.101, 9.65, 22.162], [6.434, 4.437, 18.597], [0.06, 6.113, 18.418], [6.026, 4.396, 23.976], [10.223, 4.357, 20.17], [8.874, 2.655, 21.964], [4.878, 6.148, 23.552], [2.212, 0.901, 22.444], [3.625, 2.657, 21.966], [9.118, 6.175, 19.831], [7.467, 7.899, 22.446], [3.879, 2.638, 19.84], [1.097, 6.149, 22.155], [10.396, 2.764, 18.212], [1.444, 7.52, 16.448], [7.709, 7.838, 20.212], [9.042, 2.634, 19.871], [8.833, 4.407, 23.922], [3.629, 9.647, 21.96], [1.096, 2.65, 22.155], [5.114, 2.855, 18.129], [4.975, 0.752, 19.584], [2.498, 4.425, 20.312], [5.284, 6.133, 18.359], [1.272, 0.958, 18.604], [2.309, 9.677, 18.45], [10.128, 9.649, 23.551], [3.892, 6.14, 19.839], [0.777, 7.897, 23.972], [0.772, 0.901, 23.973], [4.878, 2.65, 23.551], [2.58, 6.011, 18.217], [0.776, 4.397, 23.972], [4.863, 9.026, 17.587], [3.585, 7.9, 23.914], [6.485, 0.995, 18.237], [10.127, 2.65, 23.549], [6.457, 7.817, 18.47], [7.471, 9.685, 18.366], [8.973, 9.7, 19.788], [6.352, 9.648, 22.152], [8.875, 6.152, 21.963], [6.395, 4.493, 16.468], [0.172, 7.836, 13.996], [4.963, 8.934, 15.698], [1.064, 0.882, 12.769], [10.21, 8.056, 19.903], [7.042, 7.909, 12.69], [2.187, 5.797, 15.96], [3.679, 1.054, 12.742], [9.153, 6.639, 15.096], [7.629, 9.962, 12.541], [5.009, 2.921, 15.966], [10.241, 9.709, 17.895], [7.612, 5.995, 15.792], [0.053, 2.713, 14.372], [8.837, 4.205, 16.075], [4.243, 5.634, 13.479], [1.003, 0.984, 16.553], [7.651, 2.665, 18.391], [3.84, 9.042, 12.187], [5.014, 8.002, 19.988], [5.006, 4.364, 20.123], [10.022, 2.882, 16.157], [4.282, 7.341, 15.233], [6.736, 7.678, 16.277]]}, "structure_after_r2SCAN": {"cell_angstrom": [10.5, 10.5, 29.0], "elements": "Si Si O O Si O O Si O Si Si Si O O O O Si Si O O O O Si O O O O O Si O Si O O O O O Si O Si O Si O O O O O O O O O Si O Si Si Si Si O Si O O O O O Si Si O O O O O O Si O O O O O O Hf O O O O O Hf O O Hf O Hf O O Hf O O O Hf Hf O Hf Hf O O Hf O O O O Hf Hf O Hf Hf Hf O O O O Hf O O O O O O O Hf O Hf Hf O O Hf O O O O Hf Hf Hf O Hf O O O Eu Nb O O O Nb O O Eu Eu O Nb O O Eu O O O O O Nb O O", "tags": "100111101110010111010010101001011010100111000111111010001110000100111010112212212112222221111121121222211212222121211112221111112122212121211122111111111111111111111111", "positions_angstrom": [[7.086, 6.439, 12.302], [10.06, 7.42, 6.123], [2.42, 7.739, 7.261], [3.451, 8.152, 9.631], [10.117, 1.896, 12.875], [0.714, 3.469, 9.288], [6.598, 3.364, 10.314], [6.4, 3.985, 6.669], [6.833, 0.544, 10.862], [2.24, 1.441, 11.819], [9.764, 10.54, 16.044], [7.18, 6.887, 5.816], [9.618, 8.591, 7.175], [4.869, 3.758, 12.461], [2.889, 2.609, 8.185], [1.363, 8.05, 11.459], [0.753, 3.641, 10.88], [7.836, 3.545, 9.285], [6.654, 5.325, 5.727], [0.486, 5.197, 11.221], [2.307, 5.9, 5.466], [6.117, 7.909, 5.086], [5.386, 4.191, 10.977], [0.992, 3.598, 6.659], [4.25, 4.266, 9.808], [8.722, 7.001, 5.257], [9.788, 7.198, 10.012], [6.251, 1.048, 8.233], [8.091, 9.01, 7.539], [6.588, 5.881, 13.82], [3.432, 8.661, 8.111], [2.21, 0.72, 10.384], [0.468, 9.506, 9.512], [0.709, 1.144, 8.107], [8.395, 2.013, 9.161], [4.889, 4.062, 7.239], [9.541, 5.782, 10.75], [2.571, 5.163, 7.94], [4.986, 8.916, 5.711], [3.359, 6.388, 11.569], [1.541, 0.112, 9.03], [9.607, 9.008, 11.939], [0.806, 8.001, 5.219], [0.138, 6.085, 6.884], [6.625, 2.439, 6.088], [3.171, 9.765, 14.624], [8.757, 1.229, 13.24], [8.656, 6.025, 12.104], [10.038, 2.775, 11.517], [8.832, 4.679, 9.854], [2.97, 7.841, 11.135], [2.778, 10.134, 8.104], [-0.019, 8.517, 10.678], [1.266, 2.675, 7.994], [3.678, 4.028, 8.305], [6.469, 0.862, 6.608], [6.062, 5.674, 11.299], [3.959, 10.065, 13.209], [3.434, 4.51, 15.21], [7.447, 4.266, 7.868], [7.717, 10.283, 6.552], [4.834, 8.659, 7.317], [3.55, 8.438, 5.024], [7.37, 0.708, 9.383], [1.484, 5.181, 6.714], [7.299, 7.582, 7.302], [2.113, 3.048, 11.572], [8.011, 9.716, 9.001], [8.673, 1.296, 16.075], [5.354, 0.035, 5.683], [2.128, 2.658, 18.048], [2.321, 7.546, 5.646], [9.58, 9.544, 14.839], [7.422, 4.499, 19.828], [3.294, 4.42, 23.491], [5.739, 7.914, 23.539], [0.834, 4.419, 16.244], [6.059, 6.163, 21.727], [7.176, 0.915, 22.007], [2.17, 7.829, 19.795], [3.338, 6.159, 21.531], [1.696, 6.187, 13.922], [2.238, 0.909, 19.911], [8.592, 9.662, 21.53], [7.176, 4.414, 22.013], [8.546, 7.915, 23.488], [3.292, 0.915, 23.482], [1.927, 7.912, 22.009], [5.734, 0.91, 23.532], [0.881, 4.431, 18.37], [7.441, 0.953, 19.894], [5.47, 9.85, 13.81], [3.478, 9.591, 19.399], [7.549, 6.188, 17.762], [8.54, 0.917, 23.483], [5.438, 0.726, 16.135], [0.884, 7.892, 18.07], [9.84, 6.162, 23.116], [9.94, 0.906, 19.542], [1.927, 4.414, 22.013], [4.592, 9.66, 23.11], [6.058, 2.665, 21.725], [0.812, 9.663, 21.729], [6.102, 4.413, 18.179], [-0.22, 6.132, 18.055], [5.738, 4.41, 23.542], [9.921, 4.382, 19.786], [8.586, 2.668, 21.531], [4.589, 6.161, 23.118], [1.924, 0.914, 22.011], [3.337, 2.67, 21.532], [8.837, 6.184, 19.44], [7.179, 7.912, 22.012], [3.587, 2.622, 19.4], [0.808, 6.162, 21.722], [10.121, 2.802, 17.872], [1.089, 7.578, 16.065], [7.432, 7.838, 19.85], [8.742, 2.669, 19.466], [8.544, 4.42, 23.488], [3.34, 9.66, 21.526], [0.807, 2.663, 21.721], [4.84, 2.815, 17.672], [4.672, 0.79, 19.26], [2.21, 4.462, 19.908], [5.022, 6.162, 18.012], [0.96, 0.972, 18.206], [1.967, 9.698, 18.043], [9.839, 9.662, 23.118], [3.61, 6.156, 19.456], [0.489, 7.91, 23.538], [0.483, 0.914, 23.54], [4.589, 2.663, 23.118], [2.301, 6.083, 17.849], [0.487, 4.41, 23.539], [4.513, 9.093, 17.516], [3.296, 7.913, 23.481], [6.176, 1.01, 17.936], [9.838, 2.663, 23.116], [6.151, 7.844, 18.225], [7.154, 9.695, 18.046], [8.695, 9.73, 19.386], [6.063, 9.661, 21.719], [8.586, 6.165, 21.53], [6.128, 4.515, 16.088], [0.09, 7.913, 13.824], [4.693, 8.95, 15.598], [0.955, 0.942, 12.695], [9.9, 8.081, 19.489], [6.827, 7.971, 12.295], [2.062, 5.828, 15.682], [3.588, 1.058, 12.674], [8.95, 6.777, 14.908], [7.575, 10.008, 12.569], [4.91, 2.844, 15.332], [9.884, 9.762, 17.531], [7.434, 6.081, 15.595], [0.024, 2.937, 14.102], [8.581, 4.308, 15.763], [4.212, 5.709, 13.351], [0.618, 0.998, 16.158], [7.346, 2.682, 18.008], [3.652, 8.973, 12.094], [4.721, 7.976, 19.722], [4.69, 4.341, 19.676], [9.778, 2.947, 15.825], [3.911, 7.282, 15.248], [6.406, 7.824, 16.032]]}, "run_times": ["melt and quench of 2 cells with the learned potential PET-MAD, 64 runs (168 atoms): 2,501 to 6,194 s each on 4 vCPUs (AMD EPYC, Intel Xeon).", "r²SCAN relaxation in VASP, 128 runs (168 atoms): 1,434 to 18,487 s each on 16 vCPUs (AMD EPYC, Intel Xeon).", "HSE06 single point in VASP, 4 runs (168 atoms): 1,682 to 2,807 s each on 16 vCPUs (AMD EPYC, Intel Xeon)."]}